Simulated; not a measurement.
{"film": "amorphous In–Zn oxide (In:Zn = 1:3)", "defect": "one H in an oxygen vacancy", "method": "Plane-wave PAW DFT in VASP 6.6.1, with the potentials In_d, Ga_d_GW, Zn, O and H, at 450 eV, in a periodic amorphous cell of about 72 metal atoms, made self-consistent at the one k-point (¼, ¼, ¼). Each run begins with a rough one in PBEsol, which in a charged cell gives a BRMIX warning, as it starts from neutral atoms. Every run is a single point at a structure that r²SCAN relaxed in our DFT code, in a cell that a learned potential had quenched. A defect's structure is a minimum from a search about one site. It needn't be the lowest there, nor its charge the stable one. The cell has one defect for about 100 O, and a uniform background cancels any charge. Its O are matched to the perfect film's by the least movement, which also names any vacant site, and a distance from the defect is from the nearest of that site and its H. r²SCAN and LAK are meta-GGAs, and HSE06 is a screened hybrid. A shift is a core electron's binding energy, as XPS sees it, less its element's mean in the perfect cell. An initial-state shift has no hole, and is that of the depth of r²SCAN's 1s level, for the metals too. A shift with the hole comes from the cost in total energy of taking an electron from one atom's O 1s, In 3d, Ga 2p or Zn 2p shell and out of the cell, while the valence electrons relax, without spin, and the atoms and the other core electrons are held. That cost less the 1s level's depth is set against its mean over eight O, or two atoms of that metal, drawn at random from the perfect cell, and the difference is added to the initial-state shift. A defect's cell is aligned with the perfect one on the levels of the half of the atoms that lie furthest from the defect. The atoms described are any hydroxyl's O, the nearest metal to any H on metal and, where electrons are trapped, the nearby metal or pair of metals whose spheres gain most s electrons in r²SCAN. Beside an H, those must also match the metals that hold the electrons in our DFT code. If that leaves no O or no metal, the most changed one is added, which is that within 4 Å whose 1s level the defect moves most, up or down. In, Ga and Zn count as bonded to O within 2.65, 2.35 and 2.5 Å, and to H within 2.45, 2.2 and 2.25, and H to O within 1.3.", "film's_making": "The film is modelled by 7 cubic, periodic and stoichiometric cells of 153 atoms, with no surface and no hydrogen of their own. A learned potential cooled each from a melt, at 30 K/ps from 1,900 to 700 K, at no pressure. Most compositions were cooled more slowly, but those like this one then tend to crystallise. 3 more of this film's cells were dropped for beginning to crystallise. r²SCAN relaxed the cells to zero pressure, though a cube keeps a shear stress of about 1 GPa, and aged them: it put a vacancy (neutral, and +2) or a proton at each O, or a hydride beside each metal atom, relaxed, undid that and relaxed again, and kept any form that was over 0.04 eV lower with no O–O or metal–metal bond. A wider search can still find lower ones. A sputtered or ALD film isn't made so, and its structure may differ.", "known_errors": "An initial-state shift can have the wrong sign beside a defect: in our first 450 or so defects, r²SCAN's hole added 0.4 to 1.0 eV at a hydroxyl, and took 0.3 to 1.0 eV from a metal with trapped electrons, 0.2 ± 0.1 from a hydride's metal and 0.1 ± 0.2 from an O beside a vacancy. Beside a charged defect that was alone, with no free carriers, the shifts would be roughly 0.2 eV higher for each positive charge and lower for each negative one, which can be 100% of them, and that isn't added. The few drawn atoms leave the zero of the shifts with a hole unsure by about 0.04 eV, or 8% of a shift of 0.5 eV. In five defects' cells, a cutoff of 600 eV or four k-points moved r²SCAN's shifts by at most 0.01 eV, or 2% of their mean size. Between gases, such shifts were within about 5% of those of PySCF with all electrons, though each metal had only two or three gases. No larger cell was tried, and no second code has repeated a film.", "lab_check": "Against hydroxyls' measured O 1s shifts in eight crystalline hydroxides and oxyhydroxides, r²SCAN's were 14% (0.16 eV) off on average, mostly too small, which passes our bar of 25%. LAK's and HSE06's were 12% off. In amorphous InGaZnO₄, ZnGa₂O₄ and ZnAl₂O₄, seven separations of O 1s from a metal's line, less the same in that metal's own oxide, were 92% (0.23 eV) off in r²SCAN, which misses that bar, though the sources themselves scatter by 0.1 to 0.3 eV. The shifts of metal–metal bonds in GaSe and InSe had the right sign and were 33% too small, but are too few for a test. No shift at a vacancy or a hydride was checked.", "series": "XPS shifts: single H atoms in oxygen vacancies in amorphous In–Zn oxide (In:Zn = 1:3)", "cell": {"name": "cell 1, site 89", "atoms_with_no_defect": "In18 Zn54 O81", "side_Å": 12.35, "film's_density_g/cm³": 6.03}, "charge": "+1", "hydrogen_is": "H on metal", "metals_about_the_vacant_site_in_the_perfect_film": "InZn3", "atoms_within_4_Å_of_the_defect_or_described_below,_by_their_numbers_in_this_cell,_xyz_in_Å": "the vacant site: 0.12 -1.32 0.49; H 152: 0.00 0.00 0.00; Zn 67: -1.61 -0.10 0.00; Zn 63: 1.41 -0.33 0.82; O 139: 1.58 -2.19 0.08; In 9: -0.02 -2.27 -1.37; Zn 52: 1.29 -2.93 1.99; Zn 39: 1.42 1.17 -1.79; O 78: 0.80 -0.58 -2.47; Zn 30: -1.24 2.34 -0.42; O 91: 2.53 0.90 -0.19; O 125: -2.12 -1.66 -1.06; O 120: -0.80 2.10 1.61; O 73: -2.33 -0.57 1.72; O 144: -2.35 1.07 -1.43; O 105: 0.10 -2.21 3.37; O 98: 0.34 2.68 -1.47; Zn 58: -1.77 -2.17 2.75; O 142: 1.70 0.23 2.64; O 95: 0.28 -4.49 1.57; Zn 49: 0.84 2.05 2.67; O 147: -1.04 -4.21 -1.04; Zn 50: -1.59 -4.56 0.77; Zn 32: -2.03 1.07 2.88; Zn 53: 3.48 -3.13 0.40; O 115: -2.95 -3.41 1.66; Zn 64: 2.79 -0.81 -2.73", "atoms": [{"line": "O 1s of atom 139", "is": "the most changed O within 4 Å", "neighbours_(and_how_many_O_each_metal_has)": "Zn at 2.01 Å (3 O), Zn at 2.07 Å (4 O), Zn at 2.15 Å (4 O), In at 2.16 Å (5 O)", "from_the_defect_Å": 1.75, "in_the_perfect_film": "Zn at 2.00 Å (4 O), Zn at 2.02 Å (4 O), Zn at 2.13 Å (4 O), In at 2.16 Å (5 O)", "moved_from_there_Å": 1.54, "initial-state_shift_in_r²SCAN_eV": 0.51, "of_which_the_change_from_the_perfect_film_eV": 0.57, "shift_with_the_hole_eV": {"r²SCAN": 0.31, "LAK": 0.35, "HSE06": 0.36}}, {"line": "Zn 2p of atom 67", "is": "the nearest metal to an H on metal", "neighbours": "O at 1.92, 1.95 and 1.99 Å; H at 1.61 Å; nearest metal Zn at 2.50 Å", "from_the_defect_Å": 1.61, "in_the_perfect_film": "O at 1.94, 1.96, 1.98 and 2.03 Å; nearest metal Zn at 2.62 Å", "moved_from_there_Å": 0.21, "initial-state_shift_in_r²SCAN_eV": 0.72, "of_which_the_change_from_the_perfect_film_eV": 0.44, "shift_with_the_hole_eV": {"r²SCAN": 0.24, "LAK": 0.16, "HSE06": 0.25}}], "other_atoms_within_4_Å": {"columns": "the atom (and its neighbours), its distance from the defect in Å, its initial-state shift in r²SCAN, and the change in that from the perfect film, in eV", "rows": ["Zn 63 (3 O and 1 H, was 4 O) 1.66 0.70 0.36", "In 9 (5 O) 2.09 0.38 0.28", "Zn 52 (4 O) 2.49 -0.12 0.20", "Zn 39 (4 O) 2.57 0.04 0.27", "O 78 (InZn3) 2.66 0.43 0.29", "Zn 30 (4 O) 2.68 0.37 0.02", "O 91 (Zn4) 2.69 0.01 -0.09", "O 125 (In3Zn2, was In2Zn2) 2.74 0.19 0.30", "O 120 (InZn3, was Zn4) 2.77 0.39 -0.27", "O 73 (InZn3) 2.84 0.19 0.25", "O 144 (InZn3) 2.95 0.01 0.01", "O 105 (InZn3) 3.01 0.73 0.32", "O 98 (InZn3) 3.07 0.14 0.09", "Zn 58 (4 O) 3.08 0.20 0.04", "O 142 (InZn3) 3.09 0.44 0.25", "O 95 (Zn4) 3.35 -0.02 -0.16", "Zn 49 (4 O) 3.47 0.14 -0.06", "O 147 (In2Zn2) 3.47 0.09 -0.07", "Zn 50 (4 O) 3.67 -0.08 -0.09", "Zn 32 (4 O) 3.68 0.21 -0.09", "Zn 53 (4 O) 3.82 0.06 0.32", "O 115 (InZn3) 3.89 0.15 0.01", "Zn 64 (4 O) 3.99 0.53 0.40"]}, "initial-state_shifts_in_r²SCAN_of_the_cell's_80_O": {"mean_change_from_the_perfect_film_of_the_13_within_4_Å_eV": 0.11, "greatest_eV": {"here": 0.73, "at_the_same_sites_in_the_perfect_film": 0.66}, "number_over_+0.8_eV": {"here": 0, "at_the_same_sites_in_the_perfect_film": 0}}, "rough_addition_to_the_shifts_beside_the_defect_if_it_were_alone,_with_no_background_or_free_carriers,_as_a_point_charge_in_the_film's_calculated_static_permittivity_eV": 0.2, "mean_seconds_for_one_hole_on_16_vCPUs,_with_the_last_two_starting_from_r²SCAN's_orbitals": {"the start in PBEsol": 195, "r²SCAN": 337, "LAK": 500, "HSE06": 2114}, "run_times": ["r²SCAN ground state, with core levels and field gradients, in VASP, 2 runs (153 atoms): 382 to 464 s each on 16 vCPUs (AMD EPYC).", "single points with a core hole in r²SCAN, then LAK, then HSE06, in VASP, 2 runs (153 atoms): 3,122 to 3,172 s each on 16 vCPUs (AMD EPYC).", "LAK ground state, with core levels and field gradients, in VASP (153 atoms): 630 s on 16 vCPUs (Intel Xeon).", "HSE06 ground state, with core levels and field gradients, in VASP (153 atoms): 1,711 s on 16 vCPUs (Intel Xeon)."]}